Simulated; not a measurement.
{"formula": "La2O2(O2)", "space_group": "C2/m", "property": "orbital make-up of the electronic states", "method": {"name": "r²SCAN, with Löwdin's projections of the states", "program": "our DFT code", "known_error": "In our tests on 61 crystals, our DFT code and VASP agreed within 0.05 eV on a centre and 1 point on a share nine times in ten, but another choice of orbitals often changes a share by 10 to 60% of itself, and typically moves a centre by 0.1 eV, or by 0.3 for an early metal's d and 0.7 for a metal's p."}, "notes": ["Our DFT code projects the states on free atoms' orbitals, made orthogonal by Löwdin's method, and our own script averages over energy, so counts and shares are approximate.", "A shell's centre is the mean energy of the middle 80% of its filled states, over all its element's atoms, and its marks are the means around their 10% and 90% points. Its count includes its share of the bonds, so a formally empty shell has one too.", "What a shell has below the lowest energy that is counted, as in the 2s bands of N, O and F, is left out, so its count can be short.", "Energies are from the valence-band top, and states are counted down to −12 eV. A shell may have gaps between its marks, so its centre is a mean and needn't be a level. Weight in a distant band can pull a mark far out, and the centre too.", "The shares of the highest filled and the lowest empty state are means over any states that are degenerate with them. Those within 0.3 eV can differ, since a flatter band nearby can outweigh that state.", "The rest of the states lies in shells that aren't named, such as most elements' outer s, or in no orbital, as between the atoms. Most metals' empty p shells aren't projected on, so their neighbours' counts and shares take in part of that weight.", "The d shell of La is wide enough to take in part of the neighbours' states, so its weight in the filled states can be too high.", "The f shell of La is empty in the free atom, so its count is mixed in from other states, and its weight in the filled states depends much on the projection.", "r²SCAN puts the empty f levels of La too low, so their share of the lowest empty states can be too high.", "The remaining notes are on the crystal's structure and ground state.", "The gap in r²SCAN is typically 20 to 30% too narrow, by our tests."], "structure": {"cell": {"a": 6.811, "b": 4.126, "c": 6.683, "beta": 97.82}, "sites": [["La", "4i", 0.2008, 0, 0.2312], ["O", "4i", 0.1532, 0, 0.8614], ["O", "4i", 0.4271, 0, 0.5729]], "relaxed_in": "r²SCAN", "starting_structure": "a calculated one from the Open Quantum Materials Database"}, "values": {"filled_shells": {"La 5d": {"electrons_per_atom": 1.1, "centre_eV": -2.2, "lower_mark_eV": -4.5, "upper_mark_eV": -1.0}, "La 4f": {"electrons_per_atom": 0.2, "centre_eV": -1.28, "lower_mark_eV": -2.9, "upper_mark_eV": -0.3}, "O 2p": {"electrons_per_atom": 4.5, "centre_eV": -2.08, "lower_mark_eV": -4.8, "upper_mark_eV": -0.4}}, "shares_within_0.3_eV_of_the_valence_band_top_percent": {"O 2p": 91, "La 5d": 3, "La 4f": 2, "the rest": 3}, "shares_within_0.3_eV_of_the_conduction_band_bottom_percent": {"O 2p": 36, "La 5d": 28, "La 4f": 22, "the rest": 14}, "shares_of_the_highest_filled_state_percent": {"O 2p": 93, "La 4f": 3, "La 5d": 1, "the rest": 4}, "shares_of_the_lowest_empty_state_percent": {"O 2p": 37, "La 4f": 22, "La 5d": 14, "the rest": 27}}, "ground_state": {"method": "r²SCAN", "program": "our DFT code", "energy_above_hull_meV_per_atom": 0, "magnetic_order": "none"}, "run_times": {"this_property": ["Our DFT code, r²SCAN single point with density of states (6 atoms, 196 k-points, 2,304-point k-mesh for the density of states): 10 s on 16 vCPUs (AMD EPYC)."]}}